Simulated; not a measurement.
{"what": "The passage of one Sn atom through monolayer 1T-HfS₂ with no defect.", "series": ["Metals through monolayer 1T-HfS₂ with no defect (the metal changes)", "Sn through openings in monolayer 1T-HfS₂ (the opening changes)", "Sn through sheets with no defect (the sheet changes)"], "method": "Plane-wave PAW DFT in our DFT code, with a smooth cutoff about 330 eV, Gaussian smearing of 0.01 eV, a dipole correction and a search for lower electronic states at each minimum and top. Structures, and every value that names no other method, are from r²SCAN+rVV10 on Γ alone, at its own lattice constant. The values of HSE06+rVV10, rev-vdW-DF2, RPBE are single points at those structures, and not their own minima or saddles. HSE06's rVV10 has our DFT code's own fitted damping. RPBE has no dispersion. Each value under energies includes the change that r²SCAN+rVV10 gave on a Γ-centred 3×3 k-mesh. The periodic cell is neutral, with one guest, and the sheet free-standing, with no substrate, metal film or field. Energies are static, with no zero-point or thermal terms, and with collinear spin and no spin–orbit coupling.", "search": "The learned potential PET-MAD-S 1.6 proposed the structures: it dropped the atom on up to ten spots of each face (or of one, where they're alike) and put it at 16 random places in the sheet, all within 2.4 Å of the cell's middle, and relaxed 6 ways through, of which 1 had its minima relaxed in DFT. The minima and tops given here were then relaxed in r²SCAN+rVV10, with every atom free and the cell fixed, the tops by a climbing elastic band. The atom was also dropped on any of the usual sites that those lacked in r²SCAN+rVV10 itself. The path is the lowest over all those hops, which may be joined through copies by symmetry. Hops that looked far lower than the highest weren't climbed. No path was tried on which the atom stays behind in place of one of the sheet's, so a lower route may exist. The landings and the path were chosen on the coarser k-mesh. In choosing the deepest minimum, one more within 0.15 eV of the lowest was also compared on the finer one.", "lab_check": "The barriers are unchecked, as we found no measured one for a metal's passage through a known opening. Against related measurements, mostly on supported sheets or bulk crystals, r²SCAN+rVV10 missed two of our marks. Taking a top under the free atom's energy plus 0.3 eV as passable, it gave 4 of 5 reported outcomes (3 of them inferred with DFT's help), but not the only one that was blocked, Au at bilayer silica. For K on graphene it gave a binding 46% (0.46 eV) stronger, and a height just over 7% lower, than those on graphite, against marks of 25% and 7%. It met our marks on 6 bond lengths in graphene's holes (1.2% off on average; 4 are EXAFS fits of N-doped carbon powders) and on adatoms' sites and magnetism (5 of 6 right, but not Co's site).", "known_errors": "The search can miss a lower path or minimum. A second one, with other random starts and twice the effort, moved 5 of 58 random cases' barriers by over 0.1 eV: one down by 0.4 eV (53%), and four up by 8 to 14%. Another learned potential led DFT to a barrier over 0.1 eV lower in 2 of 27 (by 4 to 5%), and to such a deeper minimum in 1 of 28 (by 7% of its binding). Cells about twice as large moved 10 barriers by 0.05 eV on average (1.5% of their mean, but 45% of the smallest), and their binding energies by up to 7%, though the cases that depend most on the k-mesh weren't among them. In 4 cases VASP, on the same structures, differed by up to 0.02 eV in the barrier (at most 8%) and up to 0.13 eV in the binding energy (29% of that one).", "definitions": "A minimum counts if the guest has pulled none of the sheet's atoms from its place, or else only where no other was found. A landing is the lowest such one that an atom dropped from that side relaxed into, which can lie within the sheet, or at which the proposed paths stopped at over 1.9 Å from the middle on that side, if the way from there has the same top. A barrier is the path's top over that landing, so it leaves out the energy to get away again afterwards. The binding energy is the free atom's and the empty sheet's, less that of the deepest minimum that counts, which needn't lie on the path. A height is over the sheet's middle plane, as that lies about the atom. The solid metal is β-Sn.", "doubts": ["Some of these results are doubtful; see the notes after them."], "empty_sheet": {"cell": "Hf16S32", "unstrained_lattice_constant_A": 3.633, "faces_are_alike": true, "widest_straight_channel_radius_to_the_nuclei_A": 1.21, "cell_moment_muB": {"r²SCAN+rVV10": 0.0, "HSE06+rVV10": 0.0, "rev-vdW-DF2": 0.0, "RPBE": 0.0}, "highest_filled_and_lowest_empty_level_from_the_upper_vacuum_eV": {"r²SCAN+rVV10": [-6.69, -5.09], "HSE06+rVV10": [-7.04, -4.94]}}, "free_atom_moment_muB": {"r²SCAN+rVV10": 2.0, "HSE06+rVV10": 2.0, "rev-vdW-DF2": 2.0, "RPBE": 2.0}, "outcome": "In r²SCAN+rVV10 the cell's moment is 2 μB at the upper landing and 0 at the top, so the barrier assumes that the spin changes freely on the way.", "energies": {"barrier_from_above_eV": {"r²SCAN+rVV10": 4.34, "HSE06+rVV10": 4.15, "rev-vdW-DF2": 4.2, "RPBE": 4.16}, "binding_energy_eV": {"r²SCAN+rVV10": 1.94, "HSE06+rVV10": 1.88, "rev-vdW-DF2": 2.25, "RPBE": 1.6}, "top_over_the_free_atom_eV": {"r²SCAN+rVV10": 2.4, "HSE06+rVV10": 2.27, "rev-vdW-DF2": 1.95, "RPBE": 2.56}, "deepest_minimum_over_the_solid_metal_eV": {"r²SCAN+rVV10": 1.45}, "top_over_the_solid_metal_eV": {"r²SCAN+rVV10": 5.79}}, "agreement": {"barrier_from_above": "The 4 functionals span 0.19 eV (4% of r²SCAN+rVV10's value), and agree on the sign.", "binding_energy": "The 4 functionals span 0.65 eV (34% of r²SCAN+rVV10's value), and agree on the sign.", "top_over_the_free_atom": "The 4 functionals span 0.61 eV (25% of r²SCAN+rVV10's value), and agree on the sign."}, "rates": {"about": "log₁₀ of the passages a second of an atom at the upper landing, by Arrhenius's law with an assumed, and not calculated, attempt frequency of 10¹³ per second. It leaves out getting away on the far side, and the atom's leaving by easier ways.", "at_100_C": {"r²SCAN+rVV10": -45.6, "HSE06+rVV10": -43.1, "rev-vdW-DF2": -43.7, "RPBE": -43.2, "spread_in_decades": 2.6}, "at_400_C": {"r²SCAN+rVV10": -19.5, "HSE06+rVV10": -18.1, "rev-vdW-DF2": -18.4, "RPBE": -18.1, "spread_in_decades": 1.4}}, "landing_from_above": {"height_A": 3.25, "nearest_neighbours_A": {"S": [2.6, 2.6, 2.61], "Hf": [3.4]}, "guest_hirshfeld_moment_muB": 0.04, "guest_bader_charge_e": 1.11, "largest_move_of_a_sheet_atom_A": 0.37, "cell_moment_muB": {"r²SCAN+rVV10": 2.0, "HSE06+rVV10": 2.0, "rev-vdW-DF2": 2.0, "RPBE": 2.0}, "about_the_moments": "On the finer k-mesh r²SCAN+rVV10 gives the cell 0.0 μB, so these moments, and the splitting of any levels, come partly from the coarser one.", "highest_filled_and_lowest_empty_level_from_the_upper_vacuum_eV": {"r²SCAN+rVV10": [-4.65, -4.56], "HSE06+rVV10": [-4.65, -4.39]}}, "top_of_the_path": {"height_A": -0.92, "nearest_neighbours_A": {"S": [2.5, 2.56], "Hf": [2.73, 2.75, 3.16, 3.23]}, "guest_hirshfeld_moment_muB": 0.0, "guest_bader_charge_e": 0.28, "sheet_bonds_opened": ["Hf–S from 2.54 to 3.49 Å", "Hf–S from 2.54 to 4.54 Å", "Hf–S from 2.54 to 4.78 Å", "Hf–S from 2.54 to 3.24 Å"], "largest_move_of_a_sheet_atom_A": 1.35, "cell_moment_muB": {"r²SCAN+rVV10": 0.0, "HSE06+rVV10": 0.0, "rev-vdW-DF2": 0.0, "RPBE": 0.0}, "highest_filled_and_lowest_empty_level_from_the_upper_vacuum_eV": {"r²SCAN+rVV10": [-5.95, -4.96], "HSE06+rVV10": [-6.2, -4.82]}, "energy_of_bending_the_sheet_alone_eV": 5.0}, "path": {"about": "From above to below, in r²SCAN+rVV10, without the finer mesh. Energies count from the landing from above, and the images' include the smearing's entropy.", "steps": [{"minimum_eV": 0.0, "height_A": 3.25, "nearest_neighbours_A": {"S": [2.6, 2.6, 2.61], "Hf": [3.4]}}, {"hop": "climbed", "top_eV": 4.14, "images_height_A": [3.25, 2.51, 1.26, 0.49, -0.92, -1.37, -2.66, -3.24, -3.05], "images_eV": [0.0, 1.74, 3.85, 3.94, 4.14, 3.67, 1.43, 0.0, 0.15], "images_cell_moment_muB": [2.0, 0.0, 0.0, 0.0, 0.0, 0.0, 0.0, 2.0, 2.0], "its_dips_relaxed": [{"minimum_eV": 0.0, "height_A": -3.25, "nearest_neighbours_A": {"S": [2.6, 2.6, 2.61], "Hf": [3.4]}}]}, {"minimum_eV": 0.15, "height_A": -3.05, "nearest_neighbours_A": {"S": [2.59, 2.59, 2.59]}}, {"hop": "not climbed, as it looked far lower than the highest"}, {"minimum_eV": 0.0, "height_A": -3.25, "nearest_neighbours_A": {"S": [2.6, 2.6, 2.61], "Hf": [3.4]}}]}, "structures": {"about": "Cartesian positions in Å, from r²SCAN+rVV10, of the guest and of 24 of the sheet's atoms about its way.", "cell": [[14.533, 0.0, 0.0], [-7.267, 12.586, 0.0], [0.0, 0.0, 17.0]], "empty": ["Hf -0.91 1.57 0.00", "S 0.91 0.52 1.44", "S -0.91 -0.52 -1.44", "S -0.91 3.67 1.44", "S -2.72 2.62 -1.44", "Hf 2.73 -4.72 0.00", "Hf 0.91 -1.57 0.00", "S 2.73 -2.62 1.44", "S 0.91 -3.67 -1.44", "Hf 2.72 1.57 0.00", "S 4.54 0.53 1.44", "S 2.73 -0.52 -1.44", "Hf 0.91 4.72 0.00", "S 2.72 3.67 1.44", "S 0.91 2.62 -1.44", "Hf 4.54 -1.57 0.00", "S 4.54 -3.67 -1.44", "S 6.36 -0.52 -1.44", "S 4.54 2.62 -1.44", "S -2.73 0.53 1.44", "Hf -0.91 -4.72 0.00", "Hf -2.72 -1.57 0.00", "S -0.91 -2.62 1.44", "S -2.72 -3.67 -1.44"], "landing_from_above": ["Sn 0.91 -1.58 3.03", "Hf -0.98 1.61 -0.05", "S 0.91 0.44 1.37", "S -0.98 -0.48 -1.55", "S -0.90 3.64 1.46", "S -2.77 2.64 -1.43", "Hf 2.72 -4.80 -0.05", "Hf 0.91 -1.57 -0.37", "S 2.65 -2.58 1.37", "S 0.91 -3.75 -1.54", "Hf 2.79 1.61 -0.05", "S 4.51 0.51 1.45", "S 2.79 -0.48 -1.54", "Hf 0.91 4.72 0.01", "S 2.72 3.64 1.46", "S 0.91 2.61 -1.41", "Hf 4.61 -1.53 -0.05", "S 4.53 -3.66 -1.40", "S 6.39 -0.49 -1.43", "S 4.59 2.64 -1.43", "S -2.69 0.51 1.45", "Hf -0.91 -4.80 -0.04", "Hf -2.79 -1.53 -0.05", "S -0.83 -2.58 1.37", "S -2.71 -3.66 -1.40"], "top_of_the_path": ["Sn 1.88 0.37 -0.69", "Hf -0.75 1.67 0.50", "S 0.93 0.97 2.18", "S -1.17 -0.64 -2.09", "S -0.97 3.79 1.71", "S -2.55 2.60 -1.22", "Hf 2.71 -4.74 -0.21", "Hf 0.63 -2.01 -1.23", "S 2.42 -2.41 0.78", "S 0.86 -4.30 -1.96", "Hf 3.01 1.87 1.29", "S 4.76 0.28 1.73", "S 2.85 -1.16 -2.41", "Hf 0.93 4.84 0.35", "S 2.78 4.20 2.03", "S 0.94 2.73 -1.06", "Hf 4.44 -1.57 -0.40", "S 4.61 -3.78 -1.61", "S 6.35 -0.30 -1.45", "S 4.35 2.59 -0.82", "S -2.67 0.29 1.32", "Hf -0.97 -4.83 -0.17", "Hf -2.74 -1.59 -0.46", "S -0.74 -2.51 0.80", "S -2.82 -3.85 -1.65"]}, "notes_on_the_results": {"doubts": ["The finer k-mesh moved r²SCAN+rVV10's binding energy from 2.20 to 1.94 eV, so it probably depends on the cell's size too. On that mesh the guest leaves a band partly filled, which at this coverage costs an energy that a lone atom wouldn't pay."]}, "run_times": ["relaxation with r²SCAN+rVV10 in our DFT code (3 atoms): 8 s on 8 vCPUs (AMD EPYC).", "starting structures, relaxed by the learned potential PET-MAD-S 1.6 (48 atoms): 26 s on 4 vCPUs (AMD EPYC).", "r²SCAN+rVV10 relaxations in our DFT code, with searches for lower electronic states, 7 runs (48 to 49 atoms): 41 to 340 s each on 16 vCPUs (AMD EPYC, AMD EPYC 9755, Intel Xeon).", "a search for resting places and paths, by the learned potential PET-MAD-S 1.6 (49 atoms): 570 s on 8 vCPUs (Intel Xeon).", "r²SCAN+rVV10 climbing elastic band in our DFT code, with a search for lower electronic states at its top (49 atoms): 571 s on 16 vCPUs (AMD EPYC).", "single points in our DFT code, with searches for lower electronic states, by r²SCAN+rVV10, rev-vdW-DF2, RPBE, 5 runs (1 to 49 atoms): 109 to 657 s each on 16 vCPUs (AMD EPYC, Intel Xeon, Intel Xeon 6975P-C).", "HSE06+rVV10 single point in our DFT code, started from r²SCAN+rVV10's, with searches for lower electronic states, 2 runs (49 atoms): 486 to 750 s each on 16 vCPUs (AMD EPYC, Intel Xeon).", "single points in our DFT code, with searches for lower electronic states, by r²SCAN+rVV10 (48 atoms): 50 s on 16 vCPUs (Intel Xeon).", "HSE06+rVV10 single point in our DFT code, started from r²SCAN+rVV10's, with searches for lower electronic states, 2 runs (1 to 48 atoms): 22 to 24 s each on one H200.", "r²SCAN+rVV10 relaxation of the solid metal in our DFT code (2 atoms): 19 s on 8 vCPUs (AMD EPYC)."]}